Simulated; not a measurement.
{"formula": "LiCeCuP2", "space_group": "P3m1", "property": "Bader charges", "method": {"name": "r²SCAN, with Bader's analysis of the density", "program": "our DFT code", "known_error": "In our tests on over 100 crystals, our DFT code's and VASP's mean charges of an element differed by 0.01 e in the median, and by about 0.3 e at most, in perchlorates, where our DFT code's match a calculation with all the electrons."}, "notes": ["Sites are numbered by element in the order of the structure's list, and are given only where an element's atoms differ by 0.05 e or more.", "A Bader charge is not an oxidation state: in a salt it's usually smaller, and in an alloy it also counts how the atoms share the space.", "Our own script averages the atoms' charges, and gives any maximum of the density on a bond between two like atoms of a non-metal or metalloid to those atoms.", "The remaining notes are on the crystal's structure and ground state.", "r²SCAN leaves the 4f electron of trivalent Ce at the Fermi level, which can make an insulator a metal. A partly filled 4f shell has several states in r²SCAN, and a calculation can end in one that is up to 0.1 eV per atom above the lowest."], "caution": "The crystal's structure or ground state is in some doubt; see the notes after the results.", "values": {"mean_charges_e": {"Li": 0.85, "Ce": 1.67, "Cu": 0.22, "P": -1.37}, "charges_of_unlike_sites_e": {"P1": -1.21, "P2": -1.53}, "mean_basin_volumes_Å3": {"Li": 3.2, "Ce": 19.1, "Cu": 15.3, "P": 26.5}}, "structure": {"cell": {"a": 4.027, "c": 6.456}, "sites": [["Li", "1a", 0, 0, 0], ["Ce", "1b", "1/3", "2/3", 0.382], ["Cu", "1c", "2/3", "1/3", 0.7494], ["P", "1a", 0, 0, 0.6312], ["P", "1c", "2/3", "1/3", 0.1252]], "relaxed_in": "r²SCAN", "starting_structure": "a calculated one, made by putting other elements into a structure from the Materials Project or the Crystallography Open Database and relaxing it with the learned potential PET-OMat"}, "ground_state": {"method": "r²SCAN", "program": "our DFT code", "energy_above_hull_meV_per_atom": 33, "magnetic_order": "none"}, "notes_on_the_results": {"notes": ["The remaining notes are on the crystal's structure and ground state.", "At its size, the gap in r²SCAN is typically 20 to 40% too narrow, by our tests, and can be under half the real one.", "Its Ce comes out tetravalent, with no moment, which is doubtful in a compound without N, O, F or Cl: in our tests Ce was trivalent in all 30 such compounds that had a gap and a measured structure, though most of their formulas ask for that. So the real crystal, if it exists, may have moments on Ce, and then a narrower gap or none, whatever the method's usual error."]}, "run_times": {"this_property": ["Our DFT code, r²SCAN single point with Bader charges (5 atoms, 450 k-points): 44 s on 4 vCPUs (Intel Xeon)."]}}